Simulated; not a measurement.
{"formula": "Am", "space_group": "Fm-3m", "property": "relaxed structure and formation energy", "method": {"name": "r²SCAN", "program": "our DFT code", "known_error": "On elements in our tests, it missed measured volumes by 1.5% on average."}, "notes": ["DFT took every step of the relaxation. No distortion of lower symmetry was looked for, except any that an order of spins or orbitals brings, so the crystal may be unstable against one.", "The hull is built from a list of measured and predicted phases of these elements, in the same method. Most of those were relaxed by a learned potential and then loosely by DFT, which in a few left the potential's cell as it was.", "In our tests the cohesive energies of Th to Cm missed by up to 1 eV per atom.", "The density takes Am's mass number as 243.", "The states at the Fermi level are averaged over about 0.1 eV.", "A partly filled 5f shell has several states in r²SCAN, and a calculation can end in one that is up to 0.1 eV per atom above the lowest, with another gap and another ranking of the magnetic orders. In our tests, r²SCAN's volumes for metals with moments on americium ran from 4 to 15% too large. In our tests against measurement, r²SCAN bound trivalent americium too weakly, by about 0.8 eV for each Am atom, and tetravalent by 0.4. So it can make americium divalent where it really isn't.", "The moments on americium are the spins alone, without the orbital moment. In trivalent americium, the usual kind, the orbital moment cancels the spin, so americium may really have no moment.", "Americium has no stable isotope, so this crystal is radioactive.", "DFT can miss strong correlation in the 5f bands of americium, so the real states at the Fermi level may be quite different.", "r²SCAN can give a metal moments that are too large, or that the real one lacks, and can choose the wrong order."], "caution": "Some of these results are doubtful; see the notes after them.", "values": {"formation_energy_eV_per_atom": -0.005, "energy_above_hull_meV_per_atom": 0, "cohesive_energy_eV_per_atom": 2.29, "band_gap_eV": 0.0, "states_at_fermi_level_per_eV_per_atom": 1.01, "unenhanced_sommerfeld_coefficient_mJ_per_K2_per_mol_of_atoms": 2.39, "density_g_per_cm3": 11.96, "volume_Å3_per_atom": 33.74, "magnetic_order": "antiferromagnetic", "kind_of_order_is_decided_in_this_method": true, "net_moment_μB_per_formula_unit": 0.0, "formation_energy_with_spin_orbit_eV_per_atom": 0.01, "band_gap_with_spin_orbit_eV": 0.0, "states_at_fermi_level_with_spin_orbit_per_eV_per_atom": 1.68, "dimensions_of_bonding": 3, "is_polar": false, "nearest_neighbours_Å": {"Am–Am": 3.63}, "neighbours": {"Am": "12 Am at 3.63 Å [cuboctahedron]"}}, "measured": ["Measured at an unlisted temperature: a = 4.894 Å (Wyckoff, Crystal Structures, volume 1, 1963; COD 9008461). The relaxed volume is 15.2% larger.", "The measured superconducting critical temperature is 1 K, in the fcc phase kept by quenching (quoted by Vallejo et al., arXiv:2204.10444, 2022).", "Measured on Am (P63/mmc): Sommerfeld coefficient 2 mJ/(K²·mol of atoms) (approximate, specific heat).", "Measured on Am (P63/mmc): Sommerfeld coefficient 3 mJ/(K²·mol of atoms) (approximate).", "Measured on Am (P63/mmc): cohesive energy 284 kJ/mol (enthalpy of atomisation).", "Measured on Am (P63/mmc): cohesive energy 264 kJ/mol, or 2.74 eV per atom (0 K).", "Measured on Am (P63/mmc): cohesive energy 264 kJ/mol (0 K).", "Measured: density 13.65 g/cm³ (β, 293 K).", "Measured: density 13.77 g/cm³ (fcc).", "Measured: density 13.65 g/cm³ (β, cubic).", "Measured: volume 29.30 Å³/atom (diffraction)."], "structure": {"cell": {"a": 5.13}, "sites": [["Am", "4a", 0, 0, 0]], "relaxed_in": "r²SCAN", "before_relaxation": {"source": "a measured one from the Crystallography Open Database", "space_group": "Fm-3m", "cell": {"a": 4.894}, "sites": [["Am", "4a", 0, 0, 0]]}}, "notes_on_the_results": {"notes": ["The values with spin–orbit coupling rest on a further run, with no atom moved and the spins started along c. All the others leave it out. In our tests on six compounds, our DFT code and VASP differed by 0.01 eV per atom on average in the coupling's effect on the formation energy. The coupling's change in the states at the Fermi level is so large that it may come from a sharp peak in the density of states, and is then unreliable.", "Its volume ends 15% larger than in the measured structure from which it began, which is beyond the usual error.", "The formation energy is relative to distorted double hcp Am (antiferromagnetic in r²SCAN, unlike the real metal).", "Another structure of this formula, a measured one (COD 9008524) in space group P6_3/mmc, lies 5 meV per atom above the crystal, which counts as a tie, and has nearly the same volume.", "The relaxed crystal is itself among the listed phases, and the Materials Project or the COD lists a sample in its space group.", "A non-collinear magnetic order, of which none was calculated, is likely to be lower.", "In its magnetic order, a distortion strains the crystal by up to 0.2% and shifts atoms by up to 0.02 Å, which is averaged out in the structure that is given."]}, "run_times": {"relaxation_and_ground_state": ["Our DFT code, r²SCAN single point, 7 runs (spin-polarised): from 1 s (1 atom, 7×7×7 k-mesh) to 97 s (4 atoms, 432 k-points, light settings) on 4 vCPUs, summing to 3.1 min.", "Our DFT code, r²SCAN relaxation, 4 runs (spin-polarised): from 15 s (1 atom, 15×15×15 k-mesh, 7 steps) to 4.7 min (4 atoms, 338 k-points, 7 steps) on 4 vCPUs, summing to 9.3 min.", "Our DFT code, r²SCAN relaxation, 2 runs (spin-polarised): 8 s (1 atom, 18×18×18 k-mesh, 3 steps) and 1.9 min (4 atoms, 2,000 k-points, 4 steps) on 16 vCPUs (Intel Xeon).", "Our DFT code, r²SCAN relaxation (2 atoms, 4,000 k-points, spin-polarised, 4 steps): 21 s on one H100 GPU.", "Our DFT code, r²SCAN single point with band energies (4 atoms, 2,000 k-points, bands at 184 k-points, spin-polarised): 1.8 min on 16 vCPUs (Intel Xeon).", "Our DFT code, r²SCAN single point with density of states (4 atoms, 1,024 k-points, spin-polarised): 9 s on one H100 GPU.", "Our DFT code, r²SCAN+SOC single point with density of states (4 atoms, 1,024 k-points): 50 s on one H100 GPU.", "Together these used 1.8 vCPU-hours and 79 s of an H100."]}}